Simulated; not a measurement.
{"formula": "Be2GeSiP4", "space_group": "I-4", "property": "point defect", "of": {"defect": "Be vacancy", "site": ["Be", "2c", 0, 0.5, 0.25]}, "method": {"name": "HSE06 supercell at one k-point, with the atoms held where r²SCAN left them after a search in PBEsol, and corrected for its size", "program": "VASP 6.6.1, with our DFT code for the band gap and the permittivities, and pydefect 0.10.1 for the correction", "known_error": "This sort of defect wasn't checked systematically, but donors' levels deeper than 0.1 eV were 0.3 eV from measured ones on average, and anion vacancies' 0.5 eV."}, "notes": ["At a charge of 0 or above, the vacancy's holes can bond the anions around it in many ways. So further starting structures brought those anions together, or moved one towards the empty site. The most promising new structures, if any, were also relaxed in r²SCAN, and count where it finds them clearly lower. A still lower one isn't ruled out."], "caution": "Some of these results are doubtful; see the notes after them.", "structure": {"cell": {"a": 5.152, "c": 10.293}, "sites": [["Be", "2a", 0, 0, 0], ["Be", "2c", 0, 0.5, 0.25], ["Ge", "2b", 0, 0, 0.5], ["Si", "2d", 0, 0.5, 0.75], ["P", "8g", 0.2306, 0.2437, 0.1274]], "relaxed_in": "r²SCAN", "starting_structure": "a calculated one from the Open Quantum Materials Database"}, "values": {"host_band_gap_eV": 1.58, "stable_charges": [2, 0, -1, -2], "further_charges_may_be_stable": true, "transition_levels": [{"charges": "+2/0", "above_valence_band_eV": null, "below_conduction_band_eV": null}, {"charges": "0/-1", "above_valence_band_eV": 0.56, "below_conduction_band_eV": 1.02}, {"charges": "-1/-2", "above_valence_band_eV": 0.98, "below_conduction_band_eV": 0.6}]}, "ground_state": {"method": "r²SCAN", "program": "our DFT code", "energy_above_hull_meV_per_atom": 0, "magnetic_order": "none"}, "notes_on_the_results": {"notes": ["Charges from +2 to −2 were calculated, in a supercell of 48 atoms whose images lie 9.6 Å apart. There, at one mean-value k-point, away from Γ, VASP relaxed 26 defect structures with PBEsol, and then, with r²SCAN, the best at each charge that the defect held. A relaxation stops, often at its first step in the second functional, once it is predicted to gain under 4 meV more in the first or 8 meV in the second, and that gain is counted. One that runs out of steps may have up to 50 meV left. The size correction (after Kumagai and Oba) uses a static permittivity of 10.2 to 10.6 by axis. Of two sites it is on the one that is lowest at a charge of −2, by 0.02 eV in PBEsol. Its other charges were started only there, and on another site its levels may differ.", "VASP then ran HSE06 on five of the defect's structures and on the perfect cell, with the atoms held. Those are the states that were stable in r²SCAN or might become so, and the hybrid hasn't tested any other charge. The valence-band top is the perfect cell's highest level, moved by r²SCAN's step from its k-point to the true top, and the gap of 1.6 eV is HSE06's by our DFT code.", "A hybrid can put a charge's structures and spins in another order than r²SCAN does, and tends to favour bonds between anions. So any other one that r²SCAN had relaxed was to be repeated too, if by r²SCAN's differences of energy it would come within 0.2 eV of being stable in HSE06, or within 0.8 eV where it has more such bonds than r²SCAN's choice. That added two runs, at a charge of 0, but none of them changes the stable states.", "As the Fermi level rises through the gap, the defect's charge goes from +2 to 0, then −1, then −2. (0/−1) lies 0.56 eV above the valence-band top and 1.02 eV below the conduction-band bottom. (−1/−2) lies 0.98 eV above the valence-band top and 0.60 eV below the conduction-band bottom.", "Counting from the valence-band top, the study from r²SCAN's energies, in the same gap, has (+2/−1) at 0.51 eV; (−1/−2) at 0.77 eV. Not all of that study's levels are settled.", "At a charge of −2, its 4 nearest P (at first 2.18 Å away) move about 0.05 Å inwards. At a charge of −1, with one unpaired electron and 48% of the atoms' spin on two P, its 4 nearest P (at first 2.18 Å away) move about 0.05 Å inwards. At a charge of 0, with two unpaired electrons and 55% of the atoms' spin on three P, its 4 nearest P (at first 2.18 Å away) move about 0.05 Å inwards. At a charge of +2, one P atom nearby moves 2.1 Å, into the empty site, and then has 3 P at 2.23 Å.", "At a charge of 0 a carrier has a wide orbital, which in so small a cell gains up to 0.16 eV too much by exchange with itself, so it may be bound that much less.", "Each charge's spin was chosen at a k-point that splits degenerate levels, and in PBEsol unless another came close there, so a higher one may be the true one. At a charge of +2 it has in effect become P on Be's site beside a vacancy of P. No barrier to that change was calculated, so a plain vacancy may persist, with other levels. Only the nearest neighbours are listed, so longer bonds may be left out.", "The study in r²SCAN has these doubts, which the hybrid hasn't tested. With the Fermi level at the valence-band top, Si on Be's site and a distant vacancy of Si together cost 1.1 eV less, so there this vacancy may turn into such a pair.", "Separate calculations, on this crystal or similar ones, suggest that, at a charge of +2, the vacancy may have a lower structure than this search found. So the values that this is estimated to change most aren't given, and others may be off by some tenths of an eV. The other values and notes are for the structures that were found, which may persist behind a barrier that wasn't calculated.", "The remaining notes are on the crystal's structure and ground state.", "At its size, the gap in r²SCAN is typically 20 to 40% too narrow, by our tests, and can be under half the real one."]}, "run_times": {"this_property": ["Our DFT code, r²SCAN single point (8 atoms, 75 k-points): 7 s on 4 vCPUs (AMD EPYC).", "Our DFT code, HSE06 single point with band energies (8 atoms, 128 k-points, bands at 2 k-points): 36 s on 16 vCPUs (AMD EPYC).", "Our DFT code, r²SCAN single point with band energies (8 atoms, 128 k-points, bands at 4 k-points): 7 s on 4 vCPUs (AMD EPYC).", "Our DFT code, r²SCAN DFPT Γ-point phonons, permittivity and Born charges with their ground state (8 atoms, 128 k-points, 432-point k-mesh for the density and further k-points of its own for the field's response): 24 s on 16 vCPUs (AMD EPYC).", "pydefect, finite-size charge corrections, 26 runs: 2 to 4 s each on 4 vCPUs, summing to 68 s.", "Its runs, timed or not, include those on the perfect crystal, and the semilocal search for the defect's structures."]}}